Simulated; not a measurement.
{"formula": "Sc6PTe3Se2", "space_group": "C2/m", "property": "surface energy and work function", "of": {"face": "(1 3 1)", "termination": "Sc, with Sc4PTe3Se2 at 0.29 Å beneath it as cut"}, "method": {"name": "r²SCAN on a slab", "program": "dft", "known_error": "In our r²SCAN tests, work functions were 0.2 eV too low on average and up to 0.7 (37 faces of 16 crystals), and five elements' mean surface energies within 21% of measurement; compounds' are untested."}, "notes": ["The surface stress is rough: in our test on one face of a metal, it went from 0.8 to 1.9 N/m with the mesh and the thickness.", "The cut breaks 8.3 Sc–Sc (3.49 to 3.69 Å), 6.3 Sc–Te (2.94 to 3.08 Å), 4.2 Sc–Se (2.76 to 2.77 Å) and 2.1 Sc–P (2.54 Å) bonds per nm², for the two new faces together.", "The slab is bare and stoichiometric. A learned potential (PET-OMat) chose its cut and starting positions, from which r²SCAN relaxed it. A reconstruction may have been missed, and no other thickness was tried.", "The values leave out spin–orbit coupling."], "values": {"surface_energy_J_per_m2": 0.55, "work_function_eV": 3.25, "tensile_surface_stress_averaged_over_directions_N_per_m": 1.8, "outer_atoms_move_out_from_slab_middle_A": {"Sc": -0.48}}, "structure": {"cell": {"a": 6.878, "b": 11.934, "c": 6.998, "beta": 109.08}, "sites": [["Sc", "4i", 0.2371, 0, 0.7867], ["Sc", "8j", 0.2237, 0.1545, 0.2094], ["P", "2a", 0, 0, 0], ["Te", "2d", 0, 0.5, 0.5], ["Te", "4h", 0, 0.1721, 0.5], ["Se", "4g", 0, 0.3342, 0]], "relaxed_in": "r²SCAN", "starting_structure": "a calculated one from the Alexandria database", "slab": {"atoms": 48, "thickness_A": 11.3, "surface_cell": {"a": 8.98, "b": 11.3, "gamma": 109.1}}}, "ground_state": {"method": "r²SCAN", "program": "dft", "energy_above_hull_meV_per_atom": 20, "magnetic_order": "none"}, "run_times": {"this_property": ["The learned potential PET-OMat, first guess at the structure, which DFT may not use (12 atoms): 7 s on 4 vCPUs (AMD EPYC).", "The learned potential PET-OMat, screening and relaxations of candidate slabs, 3 runs (at most 112 atoms): from 46 s (1 face) to 7.4 min (17 faces) on 16 vCPUs, summing to 9.4 min.", "r²SCAN relaxation in a fixed cell, 3 runs (cell with vacuum): from 91 s (24 atoms, 36 k-points, 4 steps) to 2.0 min (48 atoms, 20 k-points, 5 steps) on 16 vCPUs (Intel Xeon), summing to 5.1 min.", "r²SCAN single point, 6 runs: from 43 s to 2.5 min (both of those: 48 atoms, 35 k-points, cell with vacuum) on 16 vCPUs (Intel Xeon), summing to 8.7 min.", "Together these used 6.2 vCPU-hours.", "These runs were for 3 cuts of its faces together."]}}